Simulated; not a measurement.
{"formula": "Pd3Zn", "space_group": "I4/mmm", "property": "electric field gradients and quadrupole couplings", "method": {"name": "r²SCAN", "program": "our DFT code", "known_error": "In our tests on 74 crystals, 83 quadrupole couplings of various elements lay typically 10% from the measured ones, and within 25% four times in five, though small ones can be far off."}, "notes": ["The gradients are for atoms at rest. Vzz is the tensor's principal value of largest size. A coupling is the size of eQVzz/h, for the isotope's tabulated quadrupole moment Q (Stone, IAEA, INDC(NDS)-0833, 2021). A site's number counts its element's sites in the structure's order."], "caution": "Some of these results are doubtful; see the notes after them.", "structure": {"cell": {"a": 3.9, "c": 7.643}, "sites": [["Pd", "2a", 0, 0, 0], ["Pd", "4d", 0, 0.5, 0.25], ["Zn", "2b", 0, 0, 0.5]], "relaxed_in": "r²SCAN", "starting_structure": "a calculated one from the Materials Project"}, "values": {"sites": {"Pd1": {"Vzz_1e21_V_per_m2": -4.09, "asymmetry": 0.0, "isotope": "105Pd", "quadrupole_coupling_size_MHz": 65.2, "highest_NQR_line_MHz": 19.6}, "Pd2": {"Vzz_1e21_V_per_m2": -0.22, "asymmetry": 0.0, "isotope": "105Pd", "quadrupole_coupling_size_MHz": 3.53, "highest_NQR_line_MHz": 1.06}, "Zn": {"Vzz_1e21_V_per_m2": 0.06, "asymmetry": 0.0, "Vzz_axis": "along c", "isotope": "67Zn", "quadrupole_coupling_size_MHz": 0.163, "highest_NQR_line_MHz": 0.049}}}, "ground_state": {"method": "r²SCAN", "program": "our DFT code", "energy_above_hull_meV_per_atom": 24, "magnetic_order": "none"}, "notes_on_the_results": {"notes": ["The gradient at Pd1 and Pd2 is what is left of large parts that cancel. In our repeats of gradients over 0.3 × 10²¹ V/m² that passed our other checks, our DFT code's and VASP's sizes differed by over a quarter at 3 of 36 sites of Pd and 12 of 55 of Pt.", "At Pd1 and Pd2, a coarser mesh of k-points may change the gradient by up to a quarter, or by 0.04 × 10²¹ V/m² where it is small."]}, "run_times": {"this_property": ["Our DFT code, r²SCAN single point with electric field gradients (4 atoms, 18,000 k-points): 19 s on 16 vCPUs (AMD EPYC).", "Our DFT code, r²SCAN single point with electric field gradients (4 atoms, 6,615 k-points): 27 s on 4 vCPUs (AMD EPYC).", "Together these used 6.9 vCPU-minutes."]}}